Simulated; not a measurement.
{"material": "amorphous SiO₂/largely crystalline HfO₂ with an oxide layer of 50% Al and 50% W", "family": "dipole layers between amorphous silica and largely crystalline hafnia", "design": {"dopant": "Al", "codopant": "W", "share": 50}, "added_cations_1e14_per_cm2": {"Al": 3.63, "W": 3.63}, "method": "Learned potentials made this structure. NEP89 quenched the two films, and PET-MAD relaxed them, and then, with every mass set to 25 u, melted the middle of the stack at 5000 K, held it at 3200 K for 4.5 ps, cooled it to 1400 K in 9 ps and then to 100 K, and relaxed it. r²SCAN at 500 eV (PAW, Γ point, dipole correction) then relaxed it for up to 12 steps, towards 0.12 eV/Å. Atoms tagged 0 stayed where the potentials put them, and those tagged 2 moved as one body. The undoped stacks' and crystalline oxides' values were calculated beforehand in the DFT code, with the same PAW files. A threshold shift is the vacuum step of a blank, which is the same stack with a layer of HfO₂, less this stack's.", "check_against_measurements": "This method missed its check: for six elements, differences between mean shifts were 0.32 V off, where 0.25 was allowed and predicting no change gives 0.44. That supports a large change's direction, and not its size. The other quantities are unchecked. Measured with Al alone, in other stacks: +40 mV for each 10¹⁴/cm² (Suarez-Segovia et al., IEEE Electron Device Letters), and +0.12 V for 0.56 nm of its oxide (Zheng et al., IEEE Transactions on Electron Devices, 2022). No measured shift was compared for W.", "limits": "There is no silicon channel, gate metal or fixed charge, and the layer was put at the interface by hand. The potentials have no explicit long-range electrostatics. PET-MAD's energies favour large dipoles more than r²SCAN's do, so it probably exaggerates differences between layers. The slab's free faces can set its gap. The melt's height is fixed by an assumed volume for each oxide, which the added thickness mostly repeats.", "note": "This is one small glass. Its step scatters from glass to glass by 0.6 to 1.2 V, depending on the layer, so only the mean of many is a prediction. A state's shares are as the DFT code divides it among the atoms, and another division would give other shares.", "zero_of_the_shifts": "The blank only adds HfO₂ to HfO₂, which should shift nothing, yet its vacuum step lies 0.26 ± 0.05 V from that of the stack with no layer, for an unknown cause. So the zero of these shifts is unsure by about that much, and those from the blank were mostly more negative than the measured ones.", "threshold_shift_of_all_cells_V": {"mean": 0.095, "standard_error": 0.073, "cells": 124, "mean_from_the_stack_with_no_layer": 0.362}, "r2SCAN": {"vacuum_step_hafnia_less_silica_eV": -2.274, "slab_gap_eV": 2.987, "highest_filled_state_shares": {"O": 0.96, "Si": 0.03, "Hf": 0.0, "W": 0.0, "Al": 0.01}, "lowest_empty_state_shares": {"O": 0.37, "Si": 0.0, "Hf": 0.05, "W": 0.56, "Al": 0.02}, "threshold_shift_V": 0.879, "largest_force_left_eV_per_angstrom": 0.077, "dopants": {"Al": {"effective_coordination_number": 4.15, "oxygen_bond_angstrom": 1.797, "share_of_its_oxygens_on_Si": 0.56, "share_of_its_oxygens_on_Hf": 0.0}, "W": {"effective_coordination_number": 4.06, "oxygen_bond_angstrom": 1.802, "share_of_its_oxygens_on_Si": 0.12, "share_of_its_oxygens_on_Hf": 0.35}}, "Si_O_Si_bridges": 42, "oxygens_on_one_Si": 12, "O_O_bonds": 0}, "structure_from_the_learned_potentials": {"cell_angstrom": [10.5, 10.5, 30.0], "elements": "O O Si O Si O O O O O Si Si O O O O O O O Si O O Si O O O O O Si O O O O Si O Si O Si O O Si O O O Si O O O Si O Si Si Si Si Si O O O O O O O O O Si Si Si Si O Si O Si O O O Hf O O O O O O O Hf Hf O O O O O Hf Hf O O O O O O Hf Hf O O Hf O Hf O O Hf Hf O Hf Hf O O Hf O Hf O O Hf O O O O O O Hf O Hf O O Hf O O O Hf O Hf Hf O O Hf Hf O W O O O O Al O Al O Al W O O O O W W O O O O O Al O O O", "tags": "11101100100001111100010011001010101110101001101101000000001100000111111121221212111222211121221111211111122112211222122221212222112211121122211211111111111111111111111111", "positions_angstrom": [[3.966, 3.422, 10.976], [10.24, 4.653, 9.675], [1.32, 0.69, 9.469], [2.556, 7.418, 8.84], [1.027, 9.632, 14.517], [3.503, 1.582, 12.952], [2.048, 0.667, 8.013], [3.734, 3.728, 6.08], [1.301, 9.632, 9.943], [0.396, 8.59, 7.796], [4.088, 7.032, 8.49], [5.14, 9.681, 6.961], [4.251, 5.845, 7.403], [7.665, 2.279, 15.114], [6.078, 0.189, 11.77], [6.45, 2.539, 12.858], [0.208, 7.278, 9.994], [0.03, 5.804, 12.135], [7.866, 5.01, 7.691], [4.957, 4.532, 6.764], [5.914, 10.472, 8.163], [8.274, 10.421, 9.38], [1.022, 4.642, 8.654], [4.654, 8.32, 7.7], [0.479, 0.658, 14.979], [6.299, 8.736, 10.132], [7.579, 8.41, 7.992], [7.849, 2.363, 8.43], [7.201, 1.295, 12.221], [9.134, 9.117, 5.919], [5.334, 3.53, 15.243], [1.551, 3.405, 7.742], [7.045, 4.156, 10.109], [1.189, 8.236, 9.144], [7.512, 8.54, 12.396], [10.005, 5.991, 10.63], [4.854, 8.189, 12.077], [7.139, 3.821, 8.51], [3.325, 5.96, 11.865], [9.204, 5.132, 5.548], [2.814, 4.599, 11.142], [6.347, 9.361, 5.886], [3.873, 10.435, 6.288], [2.242, 4.977, 9.668], [6.193, 9.062, 11.697], [7.524, 7.031, 5.805], [5.961, 5.797, 11.961], [10.34, 1.426, 9.376], [2.306, 0.413, 6.43], [2.232, 1.418, 10.566], [7.704, 5.474, 6.142], [7.001, 9.549, 8.986], [0.225, 5.644, 5.936], [2.143, 3.384, 6.2], [7.676, 8.526, 6.366], [5.615, 3.677, 7.981], [6.231, 4.824, 5.736], [2.024, 1.841, 5.696], [4.822, 6.61, 9.839], [8.257, 1.779, 11.076], [0.423, 7.21, 5.48], [0.58, 5.734, 7.529], [1.295, 9.807, 5.764], [1.266, 4.502, 5.371], [0.193, 8.676, 6.204], [4.708, 6.692, 11.46], [7.294, 5.132, 11.354], [8.714, 1.456, 9.543], [8.392, 6.199, 10.812], [1.331, 1.372, 16.144], [7.191, 5.196, 15.275], [2.927, 2.338, 11.703], [9.202, 6.835, 22.794], [10.002, 4.668, 14.645], [7.453, 9.588, 24.568], [5.705, 8.299, 24.188], [9.273, 2.845, 18.836], [2.207, 4.315, 22.605], [5.398, 0.406, 14.853], [3.956, 1.905, 24.627], [0.371, 5.603, 20.916], [2.549, 9.732, 14.029], [5.794, 5.118, 18.923], [9.209, 3.056, 24.193], [0.454, 0.471, 23.094], [5.71, 4.307, 22.608], [0.458, 1.905, 24.621], [4.116, 0.06, 20.911], [9.066, 5.682, 19.042], [4.17, 2.805, 20.525], [9.203, 8.3, 24.187], [9.239, 9.501, 20.489], [3.95, 9.589, 24.562], [7.454, 7.148, 24.615], [9.106, 0.256, 18.946], [1.074, 8.798, 15.963], [5.27, 7.73, 19.489], [7.653, 8.235, 20.26], [7.454, 5.716, 23.088], [7.563, 1.564, 18.799], [7.498, 0.176, 20.958], [0.872, 2.924, 16.47], [5.818, 9.516, 20.487], [0.842, 0.645, 17.556], [1.47, 9.145, 17.812], [3.952, 7.15, 24.614], [3.954, 4.345, 24.56], [2.3, 3.772, 20.581], [0.227, 1.563, 19.367], [0.45, 9.59, 24.559], [3.953, 5.718, 23.088], [7.235, 6.632, 19.195], [7.389, 5.46, 20.97], [7.458, 1.903, 24.629], [3.955, 0.471, 23.1], [0.456, 4.346, 24.556], [3.902, 6.27, 18.952], [5.708, 9.558, 22.61], [2.205, 6.838, 22.79], [5.709, 3.053, 24.195], [2.207, 1.585, 22.806], [0.356, 3.071, 20.796], [5.704, 6.832, 22.798], [2.321, 7.445, 18.567], [2.202, 9.561, 22.604], [9.207, 4.31, 22.605], [2.207, 3.057, 24.19], [5.708, 1.582, 22.813], [3.849, 1.084, 19.175], [7.354, 2.892, 20.441], [9.205, 1.586, 22.809], [7.456, 0.468, 23.101], [2.131, 2.136, 19.32], [10.409, 9.095, 13.515], [7.363, 7.199, 17.248], [2.203, 8.302, 24.184], [3.96, 5.41, 20.866], [5.727, 4.014, 20.636], [0.454, 5.72, 23.083], [7.459, 4.344, 24.563], [9.198, 9.561, 22.608], [9.125, 4.162, 20.466], [0.558, 6.359, 19.075], [0.455, 7.15, 24.61], [7.251, 7.006, 15.429], [0.42, 5.885, 17.07], [6.783, 3.137, 17.644], [7.344, 0.537, 16.984], [4.184, 2.699, 17.697], [3.594, 0.592, 14.346], [8.056, 0.422, 13.407], [8.688, 9.024, 13.549], [10.486, 8.351, 19.178], [9.338, 5.631, 13.34], [0.821, 4.648, 15.834], [2.88, 1.305, 15.801], [8.689, 7.083, 14.167], [7.964, 4.594, 12.81], [0.306, 0.271, 20.908], [5.255, 3.884, 16.98], [7.14, 0.538, 15.223], [3.147, 10.022, 18.255], [2.269, 5.058, 15.058], [7.829, 9.211, 15.153], [2.169, 4.982, 19.019], [5.715, 7.465, 14.887], [6.909, 3.635, 14.152], [5.815, 0.495, 19.04], [1.858, 3.598, 12.034], [4.293, 5.476, 17.094]]}, "structure_after_r2SCAN": {"cell_angstrom": [10.5, 10.5, 30.0], "elements": "O O Si O Si O O O O O Si Si O O O O O O O Si O O Si O O O O O Si O O O O Si O Si O Si O O Si O O O Si O O O Si O Si Si Si Si Si O O O O O O O O O Si Si Si Si O Si O Si O O O Hf O O O O O O O Hf Hf O O O O O Hf Hf O O O O O O Hf Hf O O Hf O Hf O O Hf Hf O Hf Hf O O Hf O Hf O O Hf O O O O O O Hf O Hf O O Hf O O O Hf O Hf Hf O O Hf Hf O W O O O O Al O Al O Al W O O O O W W O O O O O Al O O O", "tags": "11101100100001111100010011001010101110101001101101000000001100000111111121221212111222211121221111211111122112211222122221212222112211121122211211111111111111111111111111", "positions_angstrom": [[3.978, 3.424, 10.961], [10.242, 4.639, 9.681], [1.329, 0.687, 9.47], [2.556, 7.418, 8.84], [1.151, 9.673, 14.649], [3.539, 1.609, 12.959], [2.048, 0.667, 8.013], [3.734, 3.728, 6.08], [1.304, 9.63, 9.951], [0.396, 8.59, 7.796], [4.088, 7.032, 8.49], [5.14, 9.681, 6.961], [4.251, 5.845, 7.403], [7.798, 2.33, 15.085], [6.126, 0.186, 11.83], [6.504, 2.549, 12.883], [0.219, 7.269, 9.995], [0.047, 5.802, 12.133], [7.866, 5.01, 7.691], [4.957, 4.532, 6.764], [5.914, 10.472, 8.163], [8.274, 10.427, 9.374], [1.022, 4.642, 8.654], [4.654, 8.32, 7.7], [0.62, 0.702, 15.116], [6.351, 8.746, 10.169], [7.579, 8.41, 7.992], [7.849, 2.363, 8.43], [7.249, 1.304, 12.234], [9.134, 9.117, 5.919], [5.44, 3.549, 15.3], [1.551, 3.405, 7.742], [7.066, 4.152, 10.118], [1.189, 8.236, 9.144], [7.592, 8.57, 12.44], [10.018, 5.983, 10.627], [4.934, 8.168, 12.121], [7.139, 3.821, 8.51], [3.356, 5.958, 11.867], [9.204, 5.132, 5.548], [2.831, 4.603, 11.139], [6.347, 9.361, 5.886], [3.873, 10.435, 6.288], [2.235, 4.983, 9.679], [6.259, 9.058, 11.733], [7.524, 7.031, 5.805], [5.985, 5.774, 11.967], [10.35, 1.424, 9.376], [2.306, 0.413, 6.43], [2.239, 1.417, 10.575], [7.704, 5.474, 6.142], [7.001, 9.549, 8.986], [0.225, 5.644, 5.936], [2.143, 3.384, 6.2], [7.676, 8.526, 6.366], [5.615, 3.677, 7.981], [6.231, 4.824, 5.736], [2.024, 1.841, 5.696], [4.836, 6.638, 9.847], [8.279, 1.781, 11.073], [0.423, 7.21, 5.48], [0.58, 5.734, 7.529], [1.295, 9.807, 5.764], [1.266, 4.502, 5.371], [0.193, 8.676, 6.204], [4.741, 6.69, 11.467], [7.327, 5.131, 11.358], [8.723, 1.457, 9.531], [8.408, 6.207, 10.811], [1.508, 1.432, 16.246], [7.23, 5.261, 15.289], [2.947, 2.345, 11.698], [9.483, 6.814, 22.939], [10.107, 4.807, 14.741], [7.733, 9.567, 24.713], [5.986, 8.278, 24.333], [9.576, 2.933, 18.924], [2.488, 4.294, 22.749], [5.51, 0.473, 14.894], [4.237, 1.884, 24.772], [0.656, 5.63, 21.046], [2.662, 9.784, 14.133], [6.048, 5.148, 19.044], [9.49, 3.035, 24.337], [0.735, 0.45, 23.238], [5.991, 4.286, 22.752], [0.739, 1.884, 24.766], [4.411, 0.078, 21.046], [9.336, 5.742, 19.194], [4.426, 2.841, 20.704], [9.484, 8.279, 24.331], [9.489, 9.567, 20.612], [4.23, 9.568, 24.707], [7.734, 7.126, 24.76], [9.307, 0.365, 19.099], [1.246, 8.856, 16.107], [5.543, 7.754, 19.628], [7.943, 8.275, 20.309], [7.735, 5.695, 23.233], [7.836, 1.718, 18.717], [7.772, 0.139, 21.184], [1.028, 2.99, 16.508], [6.122, 9.559, 20.62], [1.073, 0.714, 17.679], [1.735, 9.204, 17.936], [4.232, 7.128, 24.759], [4.235, 4.324, 24.705], [2.563, 3.816, 20.709], [0.494, 1.615, 19.508], [0.731, 9.57, 24.704], [4.234, 5.697, 23.233], [7.49, 6.66, 19.291], [7.652, 5.48, 21.104], [7.739, 1.882, 24.774], [4.236, 0.45, 23.245], [0.737, 4.325, 24.7], [4.171, 6.316, 19.066], [5.989, 9.537, 22.754], [2.486, 6.817, 22.935], [5.99, 3.032, 24.34], [2.488, 1.564, 22.951], [0.616, 3.106, 20.927], [5.985, 6.811, 22.943], [2.593, 7.498, 18.659], [2.483, 9.54, 22.749], [9.487, 4.289, 22.75], [2.488, 3.036, 24.335], [5.988, 1.561, 22.958], [4.151, 1.136, 19.328], [7.592, 2.932, 20.443], [9.486, 1.565, 22.953], [7.737, 0.447, 23.246], [2.411, 2.183, 19.446], [10.505, 9.129, 13.679], [7.584, 7.186, 17.321], [2.484, 8.28, 24.328], [4.236, 5.444, 21.005], [5.981, 4.056, 20.764], [0.734, 5.699, 23.227], [7.74, 4.323, 24.708], [9.479, 9.54, 22.752], [9.388, 4.205, 20.576], [0.832, 6.422, 19.201], [0.736, 7.129, 24.755], [7.354, 7.068, 15.502], [0.66, 5.893, 17.211], [7.158, 3.344, 17.562], [7.518, 0.621, 16.998], [4.571, 2.744, 17.874], [3.696, 0.668, 14.381], [8.137, 0.448, 13.419], [8.78, 9.043, 13.596], [10.774, 8.421, 19.309], [9.396, 5.657, 13.373], [0.965, 4.718, 15.889], [3.05, 1.392, 15.868], [8.755, 7.121, 14.195], [8.012, 4.623, 12.837], [0.574, 0.302, 21.036], [5.526, 3.956, 17.024], [7.257, 0.599, 15.228], [3.4, 10.117, 18.387], [2.399, 5.132, 15.094], [7.933, 9.261, 15.201], [2.446, 5.041, 19.16], [5.798, 7.579, 15.079], [6.975, 3.666, 14.152], [6.153, 0.595, 19.21], [1.886, 3.603, 12.045], [4.559, 5.53, 17.196]]}, "run_times": ["melt and quench of 2 cells with the learned potential PET-MAD, 64 runs (170 atoms): 2,884 to 5,459 s each on 4 vCPUs (AMD EPYC).", "r²SCAN relaxation, 127 runs (170 atoms): 126 to 1,342 s each on 16 vCPUs (AMD EPYC, Intel Xeon).", "HSE06 single point, 4 runs (170 atoms): 478 to 1,537 s each on 16 vCPUs (AMD EPYC, Intel Xeon)."]}